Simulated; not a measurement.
{"formula": "ScZrIn2", "space_group": "P4/mmm", "property": "optical response and colour of a metal", "method": {"name": "r²SCAN", "program": "dft", "known_error": "In our tests on 21 metals, its reflectance near 633 nm missed the measured one by 4 percentage points in the median, but by 19 to 28 in copper, TiN and AuAl₂, and in an earlier test by 38 in VN."}, "notes": ["The spectrum is that of independent particles, without local fields or spin–orbit coupling. The free electrons' damping isn't calculated, but taken as 0.1 eV. The transitions between bands are smeared by 0.1 eV, and their lifetimes, which would smooth peaks and dips, are left out.", "A reflectance is a flat surface's at normal incidence, and the colour is that of its mirror reflection in daylight. They and ε are means over polarisations. The film is free-standing and has that mean ε, and the sunlight is AM1.5G. The sphere is far smaller than the wavelength, and a value for a range is a mean over photon energy.", "These are the figures of the magnetic order that is given, and can change much with that order. The plasma energy and colour can be far off if the moments are false.", "The lowest plasmon is taken as the first energy at which ε₁ rises through zero with an ε₂ under 2, or under 5 if that zero is sharp. The strongest peak of energy loss can lie far higher. Over 8 eV ε₁ often grazes zero, so the plasmon can be many eV wide, and another zero could have counted. Its energy hasn't been tested against measurement.", "The remaining notes are on the crystal's structure and ground state.", "r²SCAN can give a metal moments that are too large, or that the real one lacks, and can choose the wrong order."], "caution": "The crystal's structure or ground state is in some doubt; see the notes after the results.", "structure": {"cell": {"a": 3.16, "c": 8.842}, "sites": [["Sc", "1a", 0, 0, 0], ["Zr", "1b", 0, 0, 0.5], ["In", "2h", 0.5, 0.5, 0.2495]], "relaxed_in": "r²SCAN", "starting_structure": "a calculated one from the Alexandria database"}, "values": {"unscreened_plasma_energy_of_free_electrons_eV": 4.29, "least_unscreened_plasma_energy_over_polarisations_eV": 3.52, "polarisation_of_plasmon_and_onset": "across c", "lowest_plasmon_eV": 13.81, "interband_onset_eV": null, "reflectance_percent": {"450 nm": 48, "550 nm": 47, "633 nm": 47, "650 nm": 47}, "permittivity_at_633_nm": {"ε1": 5.1, "ε2": 17}, "interband_ε2": {"0.5 eV": 33, "0.75 eV": 28, "1 eV": 16, "1.25 eV": 15, "1.5 eV": 16, "2 eV": 17, "3 eV": 15, "5 eV": 12}, "colour_CIELAB": {"L*": 74, "a*": 1, "b*": -1, "C*": 1}, "sunlight_absorbed_by_an_opaque_piece_percent": 48, "daylight_through_a_10_nm_film_percent": 26, "width_of_hyperbolic_range_eV": 0.0, "absorption_of_a_small_sphere_in_water_um2_per_um3": {"400 to 700 nm": 13, "700 to 1350 nm": 7.1}, "mean_interband_ε2_from_800_to_2500_nm": 21}, "ground_state": {"method": "r²SCAN", "program": "dft", "energy_above_hull_meV_per_atom": 2, "magnetic_order": "ferromagnetic", "kind_of_order_is_decided_in_this_method": false}, "notes_on_the_results": {"notes": ["The free electrons' plasma energy is 4.29 eV (4.6 across c and 3.5 along c). The plasmon is given for light polarised across c, where the crystal conducts best. That polarisation's ε₁ first rises through zero at 1.24 eV, but with an ε₂ of 16 that is too damped to count as a plasmon. The lowest zero that is sharp, or has little loss, is the plasmon at 13.81 eV.", "Up to 8 eV, the mean ε₂ of the transitions between bands has a local peak of 13 at 4.5 eV. For light polarised across c, the ε₂ of the transitions between bands is already over 1 at 0.3 eV, the lowest energy that is looked at, so no onset is given. A clear window, in which it stays under 1 just above the plasmon, is looked for only where the plasmon lies under 5 eV.", "The absorption of a small sphere of it in water has no strong, clear peak between 0.5 and 5 eV, but rises to 42 μm² per μm³ by 5 eV. The sphere's plasmon needs ε₁ near −3.5 and a small ε₂.", "From 4.40 eV to 5.49 eV, ε₁ is negative for one polarisation and positive for another, and that is the widest of several such stretches. But to count as hyperbolic it has to be larger in size than ε₂ in both, and no such range is 0.05 eV wide. Within that stretch it comes nearest at 4.78 eV, where ε is −3.0 + 13i across c and 2.4 + 10i along c.", "The remaining notes are on the crystal's structure and ground state.", "The magnetic order is undecided, since the lowest states are too close to rank with confidence."]}, "run_times": {"this_property": ["r²SCAN single point with independent-particle optics (4 atoms, 2,700 k-points, 36 empty bands, k·p interpolation between the k-points, spin-polarised): 33 min on 4 vCPUs (AMD EPYC)."]}}